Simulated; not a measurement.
{"formula": "Se", "space_group": "C222_1", "property": "refractive index and optical absorption", "method": {"name": "r²SCAN+rVV10 by independent particles, moved to HSE06's gap, without excitons, local fields, phonons or spin–orbit coupling", "program": "dft", "known_error": "In our tests on 54 crystals with direct gaps over 1.2 eV, it missed the refractive index measured below the gap by 3% on average, while Abbe numbers were about a quarter too high, and absorption near the edge was often only half the measured."}, "notes": ["Local fields would lower the index and the absorption most for light polarised perpendicular to its chains.", "The onsets share the error of HSE06's gap. In our tests on 150 semiconductors to which it gave 1 to 4 eV, HSE06 missed the measured gap by 0.3 eV on average, and was up to about 1 eV too narrow in ionic ones.", "Coordinates of k are in the reciprocal axes of the conventional cell.", "The remaining notes are on the crystal's structure and ground state.", "The gap in r²SCAN+rVV10 is typically 20 to 30% too narrow, by our tests."], "caution": "Some of these results are doubtful; see the notes after them.", "structure": {"cell": {"a": 5.477, "b": 8.502, "c": 5.02}, "sites": [["Se", "8c", 0.1933, 0.1049, 0.1689]], "relaxed_in": "r²SCAN+rVV10", "starting_structure": "a calculated one from the Alexandria database"}, "values": {"refractive_index_at_long_wavelengths": 2.84, "electronic_permittivity": 8.08, "refractive_index_at_589_nm": 3.45, "refractive_index_at_589_nm_by_polarisation": {"along a": 3.55, "along b": 3.03, "along c": 3.73}, "birefringence_at_long_wavelengths": 0.382, "birefringence_at_589_nm": 0.698, "abbe_number": null, "onset_of_direct_absorption_at_1_per_μm_eV": 2.27, "onset_above_band_gap_eV": 0.18, "onset_of_direct_absorption_at_10_per_μm_eV": 2.34, "direct_absorption_at_589_nm_per_μm": 0, "efficiency_of_an_ideal_solar_cell_0.5_μm_thick_by_direct_absorption_percent": 15.4}, "measured": ["Measured on Se (α-monoclinic, P21/c): electronic permittivity 6.1.", "Measured on Se (amorphous): electronic permittivity 6.6 (298 K).", "Measured on Se (amorphous): refractive index 2.4 (constant over 2-10 um wavelength).", "Measured on Se (hexagonal, P3121): refractive index 2.9 (at 4000 nm, in the basal plane).", "Measured on Se (P3121): refractive index 3.46 (single crystal, at 3390 nm, along c).", "Measured on Se (red amorphous): refractive index 2.92.", "Measured on Se (trigonal, P3121): refractive index 2.737 (single crystal, at 1150 nm, in the basal plane, 296 K).", "Measured on Se (P3121): refractive index 3.608 (single crystal, at 1060 nm, along c, 298 K).", "Measured on Se (amorphous): refractive index 2.92 (at 589 nm, 298 K).", "Measured on Se (trigonal, P3121): refractive index 2.78 (at 10000 nm, in the basal plane, 300 K, constant from 9 to 23 um).", "Measured on Se (phase not stated): refractive index 3.46 (along c, n_infinity, electronic long-wavelength limit).", "Measured on Se (trigonal, P3121): size of the birefringence 1.04."], "ground_state": {"method": "r²SCAN+rVV10", "program": "dft", "energy_above_hull_meV_per_atom": 39, "magnetic_order": "none"}, "notes_on_the_results": {"notes": ["Every transition is moved up by 0.61 eV, which makes the least direct gap 2.27 eV, as in HSE06. The band gap in HSE06 is 2.09 eV, and without phonons nothing is absorbed between the two.", "The transition across r²SCAN+rVV10's least direct gap, at a point near k = (0.44, 0.04, 0.12), is weak: its Kane energy 2|p|²/m is 0.91 eV, as a mean over polarisations (1.4 along a, 0.28 along b and 1.0 along c). The first transition at that point whose mean Kane energy is 1 eV or more lies 0.43 eV higher. But absorption is strong just above that gap, so the transition across the least direct gap doesn't describe the edge.", "The polarisations' onsets lie close together: their spread, from where one reaches 1 per μm to where all do, is 0.01 eV.", "Up to 9 eV, the mean ε₂, smoothed by 0.1 eV, has peaks of 11 at 3.1 eV, 13 at 4.1 eV and 4.9 at 6.0 eV.", "The mean index rises by 0.7825 from 656 to 486 nm, for an Abbe number of 3.1, which doesn't count, since the crystal absorbs at or near those wavelengths.", "Sunlight (AM1.5G) offers 12.7 mA/cm² above the band gap of 2.09 eV, of which a film 500 nm thick on a mirror, with no reflection at its front, absorbs 9.4 by direct transitions. With only the radiative loss of a perfect absorber with that gap, a film's efficiency would be 15.4%.", "Spin–orbit coupling, which is left out, narrows the band gap by 0.10 eV, and may move the onsets by as much.", "The remaining notes are on the crystal's structure and ground state.", "The crystal's relaxation began in space group P2_1 with 4 atoms in the primitive cell, and ended within 0.03 Å of the higher symmetry of space group C222_1.", "Another structure of this formula, a measured one (COD 9008579) in space group P3_221, lies 39 meV per atom below the crystal."]}, "run_times": {"this_property": ["HSE06 single point with band energies (4 atoms, 180 k-points, bands at 7 k-points): 35 s on 16 vCPUs (AMD EPYC).", "r²SCAN+rVV10 single point with independent-particle optics, 2 runs (4 atoms, 150 k-points): 16 s (1 k-point for the optics, 9 empty bands) and 1.9 min (22 empty bands, k·p interpolation between the k-points) on 4 vCPUs (AMD EPYC).", "Together these used 18 vCPU-minutes."]}}